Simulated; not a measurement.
{"formula": "C8H11NO7", "space_group": "P-1", "property": "relaxed structure and formation energy", "method": {"name": "r²SCAN+rVV10", "program": "dft", "known_error": "On molecular and organic crystals with hydrogen in our tests, none with a Hubbard U, it put 14 formation energies 0.1 eV per atom below their measured enthalpies, and made volumes 5% too small, on average. Its competing phases and elements may have used one too. Put on one zero, their energies agreed within 0.13 meV per atom in nine of ten, but about one magnetic run in fifty ended in another state."}, "notes": ["The hull is built from a list of measured and predicted phases of these elements, in the same method. Most of those were relaxed by a learned potential and then loosely by DFT, which in a few left the potential's cell as it was.", "The formation energy leaves out zero-point energy, which matters with so much hydrogen, and in our tests those of compounds rich in N–H bonds lay 0.06 to 0.19 eV per atom below their measured enthalpies.", "An organic compound can lie far above the hull and still keep, since its bonds change only over high barriers.", "The groups are judged by their atoms' distances, and leave out bonds to metals.", "A label such as C1 counts that element's sites, in the structure's order.", "The formation energy is relative to graphite, H₂ molecules, O₂ molecules and N₂ molecules.", "Our list of phases has no other structure of this formula, so none was compared.", "The gap in r²SCAN+rVV10 is typically 20 to 30% too narrow, by our tests."], "values": {"formation_energy_eV_per_atom": -0.682, "energy_above_hull_meV_per_atom": 108, "cohesive_energy_eV_per_atom": 4.83, "band_gap_eV": 1.95, "gap_is_direct": true, "least_direct_gap_eV": 1.95, "density_g_per_cm3": 1.75, "volume_Å3_per_atom": 8.21, "magnetic_order": "none", "covalent_groups_of_non_metals_per_formula_unit": {"C8H5O6": 1, "NH4": 1, "H2O": 1}, "dimensions_of_bonding": 1, "is_polar": false, "nearest_neighbours_Å": {"H–O": 0.97, "H–N": 1.02, "C–H": 1.08, "C–O": 1.24, "C–C": 1.38}, "neighbours": {"C1 and C8": "2 O at 1.24 to 1.31 Å (123° apart) and 1 C at 1.47 to 1.48 Å", "C2 and C7": "3 C at 1.39 to 1.48 Å", "C3 and C6": "1 H at 1.08 Å and 2 C at 1.38 to 1.39 Å (C–C–C 121°)", "C4 and C5": "1 O at 1.35 to 1.36 Å and 2 C at 1.38 to 1.41 Å", "H1, H3, H4 and H5": "1 N at 1.02 to 1.03 Å, facing 1 O at 1.77 to 1.98 Å (N–H···O 156 to 169°)", "H2 and H11": "1 C at 1.08 Å", "H6": "2 O at 1.07 and 1.41 Å (178° apart)", "H7 and H9": "1 O at 1.00 Å, facing 1 O at 1.61 to 1.62 Å (O–H···O 149 to 150°)", "H8": "1 O at 0.97 Å, facing 1 O at 2.22 Å (O–H···O 147°)", "H10": "1 O at 0.97 Å, facing 1 O at 1.90 Å (O–H···O 161°)", "O1 and O7": "1 C at 1.24 to 1.26 Å", "O2, O3 and O5": "1 H at 1.00 to 1.07 Å and 1 C at 1.31 to 1.36 Å", "O4": "2 H at 0.97 Å (105° apart)", "O6": "1 C at 1.27 Å and 1 H at 1.41 Å", "N": "4 H (1 at 1.02 and 3 at 1.03 Å)"}, "lowest_mixture_of_other_formulas": [{"formula": "NH4HCO3", "space_group": "Pccn", "share_of_atoms": 0.37, "formation_energy_eV_per_atom": -0.965, "structure_is_from": "the Materials Project"}, {"formula": "H2O", "space_group": "R-3", "share_of_atoms": 0.333, "formation_energy_eV_per_atom": -1.067, "structure_is_from": "the Materials Project"}, {"formula": "C", "share_of_atoms": 0.241}, {"formula": "CO2", "space_group": "Pa-3", "share_of_atoms": 0.056, "formation_energy_eV_per_atom": -1.384, "structure_is_from": "the Materials Project"}], "energy_above_that_mixture_meV_per_atom": 108}, "structure": {"cell": {"a": 6.582, "b": 8.942, "c": 9.278, "alpha": 100.55, "beta": 109.94, "gamma": 112.3}, "sites": [["C", "2i", 0.0403, 0.2101, 0.3066], ["C", "2i", 0.175, 0.3838, 0.4347], ["C", "2i", 0.1869, 0.5286, 0.395], ["C", "2i", 0.2908, 0.4024, 0.6004], ["C", "2i", 0.3095, 0.6914, 0.5167], ["C", "2i", 0.4136, 0.5642, 0.7219], ["C", "2i", 0.4265, 0.7096, 0.6826], ["C", "2i", 0.4343, 0.1168, 0.1861], ["H", "2i", 0.0861, 0.238, 0.7687], ["H", "2i", 0.1008, 0.5144, 0.2673], ["H", "2i", 0.1284, 0.8157, 0.165], ["H", "2i", 0.123, 0.3844, 0.9327], ["H", "2i", 0.1511, 0.2063, 0.9456], ["H", "2i", 0.1805, 0.9315, 0.9255], ["H", "2i", 0.1931, 0.1626, 0.5396], ["H", "2i", 0.3005, 0.7067, 0.0042], ["H", "2i", 0.4075, 0.9289, 0.5782], ["H", "2i", 0.4387, 0.6815, 0.1607], ["H", "2i", 0.4979, 0.5772, 0.8492], ["O", "2i", 0.0421, 0.0824, 0.3404], ["O", "2i", 0.0808, 0.8004, 0.843], ["O", "2i", 0.2828, 0.2641, 0.6448], ["O", "2i", 0.2991, 0.6191, 0.0519], ["O", "2i", 0.3112, 0.8269, 0.4726], ["O", "2i", 0.3126, 0.1032, 0.0399], ["O", "2i", 0.4391, 0.9893, 0.224], ["N", "2i", 0.0574, 0.2549, 0.8709]], "relaxed_in": "r²SCAN+rVV10", "before_relaxation": {"source": "a measured one from the Crystallography Open Database", "space_group": "P-1", "cell": {"a": 6.746, "b": 9.025, "c": 9.425, "alpha": 101.16, "beta": 110.62, "gamma": 111.74}, "sites": [["C", "2i", 0.0361, 0.2071, 0.3052], ["C", "2i", 0.1729, 0.3828, 0.4349], ["C", "2i", 0.186, 0.5254, 0.3955], ["C", "2i", 0.2889, 0.4037, 0.5993], ["C", "2i", 0.31, 0.6886, 0.5164], ["C", "2i", 0.413, 0.5659, 0.7198], ["C", "2i", 0.4275, 0.7093, 0.6808], ["C", "2i", 0.4314, 0.1158, 0.1875], ["H", "2i", 0.078, 0.24, 0.773], ["H", "2i", 0.109, 0.5113, 0.2841], ["H", "2i", 0.111, 0.808, 0.165], ["H", "2i", 0.12, 0.375, 0.926], ["H", "2i", 0.144, 0.211, 0.938], ["H", "2i", 0.181, 0.935, 0.926], ["H", "2i", 0.187, 0.167, 0.542], ["H", "2i", 0.301, 0.705, 0.011], ["H", "2i", 0.407, 0.922, 0.574], ["H", "2i", 0.429, 0.676, 0.15], ["H", "2i", 0.4896, 0.5797, 0.831], ["O", "2i", 0.0387, 0.0823, 0.3392], ["O", "2i", 0.0837, 0.8035, 0.8422], ["O", "2i", 0.281, 0.2677, 0.6464], ["O", "2i", 0.2978, 0.6192, 0.0486], ["O", "2i", 0.3118, 0.8223, 0.4699], ["O", "2i", 0.3126, 0.1037, 0.0418], ["O", "2i", 0.4314, 0.9899, 0.2238], ["N", "2i", 0.0564, 0.254, 0.8681]]}}, "measured": ["Measured at 100 K: a = 6.746 Å, b = 9.025 Å, c = 9.425 Å, α = 101.16°, β = 110.62° and γ = 111.74° (Journal of the American Chemical Society, 2013; COD 4120782). The relaxed volume is 4.3% smaller. In the measured cell, the relaxed fractional coordinates put every atom but H within 0.06 Å of its measured place, and every H within 0.17 Å. A measured place of H is often rough, above all where it was found with X-rays, which hardly see H and put it too near the atom that it is bonded to."], "notes_on_the_results": {"notes": ["DFT reaches this structure both by itself and after a learned potential has taken the relaxation's first steps. No distortion of lower symmetry was looked for, except any that an order of spins or orbitals brings, so the crystal may be unstable against one.", "The strongest bonds, judged by their lengths, form chains and separate NH₄ and H₂O groups, and the shortest contact between those is H–O at 1.77 Å. Between atoms other than H it is O–N at 2.80 Å.", "No moments survive from a start with parallel spins.", "The band gap is direct, at the zone-boundary point k = (0, 0.5, −0.5). Here k is in the reciprocal axes of the conventional cell."]}, "run_times": {"relaxation_and_ground_state": ["The learned potential PET-MAD, first guess at the structure, which DFT may not use (54 atoms): 34 s on 4 vCPUs (AMD EPYC).", "r²SCAN+rVV10 single point, 2 runs (54 atoms, 24 k-points, spin-polarised): 14 to 15 s each on 16 vCPUs (AMD EPYC).", "r²SCAN+rVV10 relaxation, 4 runs (54 atoms): from 15 s (18 k-points, 7 steps) to 36 s (24 k-points, 13 steps) on 16 vCPUs (AMD EPYC), summing to 90 s.", "r²SCAN+rVV10 single point with band energies, 3 runs (54 atoms, 24 k-points): from 10 s (bands at 15 k-points) to 23 s (bands at 112 k-points) on 16 vCPUs (AMD EPYC), summing to 47 s.", "Together these used 47 vCPU-minutes."]}}